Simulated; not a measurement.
{"formula": "Ti0.5Nb1.5GaC", "space_group": "P6_3/mmc", "property": "random alloy", "of": {"alloy": "(Ti1-xNbx)2GaC", "x": 0.75}, "method": {"name": "r²SCAN on a special quasirandom cell of 64 atoms, at 0 K and without the entropy of mixing", "program": "The DFT code, and icet 4.0 for the arrangement", "known_error": "We have no test on such alloys, and in our tests on eight alloys of two metals, the mixing energy missed the measured or fitted one by 17 meV per atom on average, and by 48 in Cu–Au."}, "notes": ["Neither end member was found to have moments, and the cell was calculated without spin.", "The distances are means over each shared site's 3 nearest atoms.", "The formation energy is relative to ω-Ti (lower in r²SCAN than its usual form), bcc Nb, α-Ga and graphite."], "values": {"mixing_energy_meV_per_atom": -15.1, "interaction_parameter_eV_per_shared_site": -0.161, "formation_energy_eV_per_atom": -0.682, "density_g_per_cm3": 7.16, "volume_Å3_per_atom": 14.21, "volume_above_vegards_law_percent": -0.2, "mean_nearest_neighbour_distances_Å": {"Ti–C": 2.13, "Nb–C": 2.18}}, "structure": {"cell": {"a": 3.111, "c": 13.566}, "sites": [[{"Ti": 0.25, "Nb": 0.75}, "4f", "1/3", "2/3", 0.5894], ["Ga", "2c", "1/3", "2/3", 0.25], ["C", "2a", 0, 0, 0]], "relaxed_in": "r²SCAN", "starting_structure": "one between the relaxed Ti2GaC and Nb2GaC, both begun in the structure of Ti2GaC, which is a calculated one from the Materials Project"}, "ground_state": {"method": "r²SCAN", "program": "dft", "energy_above_hull_meV_per_atom": 1}, "notes_on_the_results": {"notes": ["Among measured and predicted phases the hull is of Nb2GaC (P6_3/mmc) and TiNbGaC (P-6m2), and lies 16 meV per atom below the end members in this structure, from which the mixing energy is taken.", "The mixing energy takes the end members on the cell's own k-points, and would be −15.7 meV per atom with them on their usual meshes. In our tests on small cells of metals, the k-points left errors of up to 4 meV per atom in the mixing energy.", "The structure is the supercell's average, in Ti2GaC's symmetry, and the atoms lie up to 0.08 Å from its sites. A learned potential took the relaxation's first steps, and DFT finished it.", "Another structure of this formula, one from OQMD in space group P3m1, is level with the crystal, and has nearly the same volume."]}, "run_times": {"this_property": ["r²SCAN single point, 12 runs (8 atoms): from 4 s (363 k-points, light settings) to 37 s (960 k-points) on 4 vCPUs, summing to 2.5 min.", "r²SCAN single point (64 atoms, 120 k-points): 5.2 min on 16 vCPUs (AMD EPYC).", "r²SCAN relaxation, 2 runs (8 atoms, 432 k-points): 10 s (5 steps) and 17 s (6 steps) on 4 vCPUs.", "r²SCAN relaxation (64 atoms, 60 k-points, 4 steps): 3.2 min on 16 vCPUs (AMD EPYC).", "r²SCAN single point with band energies, 2 runs (8 atoms, bands at 164 k-points): 12 s (441 k-points) and 13 s (507 k-points) on 4 vCPUs.", "The learned potential PET-MAD, first guess at the structure, which DFT may not use (8 atoms): 10 s on 4 vCPUs (Intel Xeon).", "The learned potential PET-MAD, relaxations of the shaken end members, with the choice of their supercell (64 atoms): 21 s on 4 vCPUs (Intel Xeon).", "icet and the learned potential PET-MAD, search for a special quasirandom structure, and its relaxation to start DFT from (64 atoms): 60 s on 4 vCPUs (AMD EPYC).", "Together these used 2.6 vCPU-hours.", "Its runs, timed or not, include those on its pure end members."]}}